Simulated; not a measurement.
{"formula": "VTe2", "space_group": "P-6m2", "property": "one free layer's structure and bands, and the energy to peel it off the crystal", "method": {"name": "r²SCAN+rVV10, with HSE06 for the gap that is marked so", "program": "dft", "known_error": "Layers with moments or a Hubbard U are all but untested against measurement, and in our tests of r²SCAN+rVV10 on others its exfoliation energies lay within the wide scatter of measurements for three crystals and 35% under the one measurement for a fourth, the gaps of 11 monolayers were on average a fifth narrower than tunnelling spectra give on a substrate (which itself narrows them), and the ionisation energies of three dichalcogenides were within 0.15 eV of the usual values on a substrate, so that with the narrow gaps their affinities came out 0.4 to 0.6 eV too large, while wide-gap BN's ionisation energy was 1.5 eV too small. Those tests were all without HSE06."}, "notes": ["The layer's other figures leave out spin–orbit coupling.", "The shortest contact between the crystal's layers is Te–Te.", "The layer was relaxed with about 14 Å of vacuum between its images, keeping its symmetry, and wasn't tested for distortions or unstable vibrations. Its cell is converged to about 0.3% by its stress, with any steps made between relaxations in fixed cells.", "The space group and the ground state are the bulk crystal's, as are the sizes of the errors in the later notes, though their warnings about the method hold for the layer too.", "The remaining notes are on the crystal's structure and ground state.", "r²SCAN+rVV10 can give a metal moments that are too large, or that the real one lacks, and can choose the wrong order."], "caution": "Some of these results are doubtful; see the notes after them.", "structure": {"free_layer": {"layer_group_in_its_standard_setting": "p-6m2", "cell": {"a": 3.601, "b": 3.601, "gamma": 120.0}, "columns": ["element", "x", "y", "height_Å", "moment_within_its_sphere_μB"], "atoms": [["V", 0.0, 0.0, 0.0, 1.21], ["Te", 0.6667, 0.3333, -1.734, -0.12], ["Te", 0.6667, 0.3333, 1.734, -0.12]], "relaxed_in": "r²SCAN+rVV10"}, "bulk_crystal": {"cell": {"a": 3.624, "c": 27.446}, "sites": [["V", "1a", 0, 0, 0], ["V", "1d", "1/3", "2/3", 0.5], ["V", "2g", 0, 0, 0.2496], ["Te", "2g", 0, 0, 0.4372], ["Te", "2h", "1/3", "2/3", 0.0628], ["Te", "2i", "2/3", "1/3", 0.187], ["Te", "2i", "2/3", "1/3", 0.3126]], "relaxed_in": "r²SCAN+rVV10", "starting_structure": "a calculated one from the Open Quantum Materials Database"}}, "values": {"exfoliation_energy_meV_per_Å2": 21.1, "exfoliation_energy_meV_per_atom": 80, "exfoliation_energy_from_a_better_stacking_meV_per_Å2": 21.5, "layer_band_gap_eV": 0.35, "layer_gap_is_direct": false, "layer_least_direct_gap_within_one_spin_eV": 0.48, "layer_valence_top_at": "Γ", "layer_conduction_bottom_at": "K", "layer_band_gap_hse06_eV": 0.61, "layer_band_gap_with_spin_orbit_eV": 0.21, "layer_ionisation_energy_eV": 5.32, "layer_electron_affinity_eV": 4.97, "layer_magnetic_order": "ferromagnetic", "layer_net_moment_μB_per_formula_unit": 1.0, "layer_thickness_between_outermost_nuclei_Å": 3.47, "layer_strain_when_freed_percent": -0.6, "layer_spacing_in_the_crystal_Å": 6.86, "shortest_contact_between_layers_Å": 4.0}, "ground_state": {"method": "r²SCAN+rVV10", "program": "dft", "energy_above_hull_meV_per_atom": 138, "magnetic_order": "ferrimagnetic", "kind_of_order_is_decided_in_this_method": false}, "notes_on_the_results": {"notes": ["Those differ slightly, which adds to the error of any difference between the runs, and can by itself fail a check.", "By an estimate from runs of rigid layers, the crystal would gain 0.3 meV/Å² by sliding its layers to another stacking.", "The edges of the layer's gap belong to opposite spins.", "Where the edges lie is less sure than the gap, since other valleys may come close.", "In HSE06, by the DFT code, at the same positions and without spin–orbit coupling, the layer's gap is 0.61 eV. The crystal's gap in HSE06 is 0.23 eV.", "In the DFT code's r²SCAN+rVV10, the layer's gap is 0.21 eV with spin–orbit coupling and 0.35 eV without. The gaps alone don't show whether it has inverted the bands. The run with the coupling was started with the spins along the layer's normal.", "The free layer keeps the order of spins that it has within the crystal, though the crystal as a whole is ferrimagnetic, and no other was tried.", "r²SCAN can give a metal moments that the real one lacks, so the layer's may be false, and so may the gap that it has with them.", "The remaining notes are on the crystal's structure and ground state.", "The crystal lies 138 meV per atom above another structure of this formula, one built by analogy with a form of MnTe₂, in space group Pa-3.", "Another structure of this formula, one from the Materials Project in space group P-3m1, lies 34 meV per atom below the crystal.", "The magnetic order is undecided, since the lowest states are too close to rank with confidence. Its opposed V moments are equal, as in an antiferromagnet, and it counts as ferrimagnetic only because no symmetry relates their sites.", "The V ions lie on a symmetry axis and, by a rough count from the net moment, may have their d level partly filled, and no run started from a Jahn–Teller distortion that alternates from ion to ion. So r²SCAN+rVV10 could have missed a gap that needs such a distortion, or an order of the orbitals or charges.", "The ground state's bands, in r²SCAN+rVV10, touch or overlap only slightly, and that functional can close a real gap."]}, "run_times": {"this_property": ["r²SCAN+rVV10 single point, 6 runs (12 atoms, 675 k-points, spin-polarised): 22 s to 2.0 min each on 16 vCPUs (AMD EPYC), summing to 6.9 min.", "r²SCAN+rVV10 single point, 4 runs (3 atoms, spin-polarised, cell with vacuum): from 8 s (81 k-points) to 20 s (225 k-points) on 4 vCPUs, summing to 62 s.", "r²SCAN+rVV10 relaxation in a fixed cell, 9 runs (3 atoms, 225 k-points, spin-polarised, cell with vacuum, 4 steps): 14 to 22 s each on 4 vCPUs, summing to 2.8 min.", "r²SCAN+rVV10 single point with band energies, 5 runs (3 atoms, spin-polarised, cell with vacuum): from 14 s (81 k-points, bands at 21 k-points) to 32 s (81 k-points, bands at 76 k-points) on 4 vCPUs, summing to 1.8 min.", "HSE06 single point with band energies, 3 runs (spin-polarised): from 23 s (3 atoms, 72 k-points, bands at 2 k-points, cell with vacuum) to 3.1 min (12 atoms, 64 k-points, bands at 3 k-points) on 16 vCPUs (AMD EPYC), summing to 5.3 min.", "PBEsol+U single point, 4 runs (16 k-points, spin-polarised): from 4 s (3 atoms, cell with vacuum) to 7.0 min (12 atoms) on 4 vCPUs, summing to 13 min.", "PBEsol+U search for the lowest filling of the orbitals, 2 runs (16 k-points, spin-polarised, light settings): 33 s (3 atoms, cell with vacuum) and 12 min (12 atoms) on 4 vCPUs (AMD EPYC).", "PBEsol+U single point, 6 runs (16 k-points, spin-polarised): from 7 s (3 atoms, cell with vacuum) to 60 s (12 atoms) on 4 vCPUs, summing to 2.4 min.", "HSE06 single point, 2 runs (spin-polarised): 48 s (3 atoms, 72 k-points, cell with vacuum) and 1.9 min (12 atoms, 64 k-points) on 16 vCPUs (Intel Xeon).", "r²SCAN+rVV10+SOC single point with band energies (3 atoms, 98 k-points, bands at 15 k-points, cell with vacuum): 23 s on 4 vCPUs (AMD EPYC).", "r²SCAN+rVV10+SOC single point with band energies (3 atoms, 98 k-points, with a search for the band edges over many further k-points, cell with vacuum): 18 s on 16 vCPUs (Intel Xeon).", "Together these used 6.3 vCPU-hours."]}}